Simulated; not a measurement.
{"material": "amorphous Si₇₄N₂₀C₆ at 2.203 g/cm³", "family": "covalent amorphous films", "design": {"base": "Si", "second": "C", "second_percent": 6, "third": "N", "third_percent": 20, "fourth": null, "fourth_percent": 0, "packing": 87}, "nominal_atomic_percent": {"C": 6.0, "N": 20.0, "Si": 74.0}, "method": "One cell of this glass, which learned potentials quenched from the melt and DFT then relaxed. One cell's values scatter about the glass's. Springs hindered gas molecules from forming while it was hot, and where there is Si they also hinder any O from bonding to C or H. The density is an input. So fast a quench leaves far more dangling bonds than a real film has, and the composition may really crystallise or unmix. VASP then calculated the cells in r²SCAN+rVV10 at one k-point, without spin. A cell counts as relaxed if no force is over 0.15 eV/Å. A learned potential proposes how the ions follow a strain or a field, and directions in which it slides are pinned. That can leave one cell's modulus a fifth too high. The moduli are Voigt's averages, an upper bound. Neighbours are counted within 0.4 Å of the sum of their covalent radii but not across four-membered rings, and their means are over the atoms other than hydrogen. The mean bond length averages each kind of bond's median, and leaves out bonds to hydrogen. The formation energy is from the elements' crystals and molecules, whose runs had their own cutoff and k-meshes, with no correction. The electrons' responses are plain r²SCAN's. The spectrum is of independent electrons on a finer mesh, with the empty bands raised by HSE06's shift. The index is at 633 nm, from ε∞ in a finite field, with that spectrum's dispersion. A defect's absorption can pull a cell's index below √ε∞.", "check_against_measurements": {"summary": "Against measurements on deposited films, at their measured densities, this method's mean error, and its root-mean-square error in a change, were: Young's modulus 15% high and 31% (9 cases, and 4 with no value); index 31% high and 76% (10 cases, and 7 with no value); dielectric constant κ 4% low and 23% (13 cases, and 1 with no value). Over amorphous materials of all sorts, they were 1% high and 2% for 50 bond lengths, and 1% high and 13% for 53 coordination numbers. The index did no better than predicting no change. No formation energy or thermal conductivity was compared.", "properties": {"Young's modulus": {"bar": "missed, with an error in a change of 31%, against a bar of 22% and 143% for predicting no change", "least_change_taken_as_resolved": "37%"}, "dielectric constant κ": {"bar": "missed, with an error in a change of 23%, against a bar of 15% and 40% for predicting no change", "least_change_taken_as_resolved": "27%"}, "mean bond length": {"bar": "missed, with an error in a change of 2.7% among films, against a bar of 2% and 22% for predicting no change", "least_change_taken_as_resolved": "4%"}, "mean coordination number": {"bar": "missed, with an error in a change of 13% (15% among films), against a bar of 10% and 69% for predicting no change", "least_change_taken_as_resolved": "17%"}}, "failed": {"refractive index": "an error in a change of 76%, against a bar of 3.5% and 18% for predicting no change"}}, "atoms_in_the_cell": {"C": 6, "N": 20, "Si": 74}, "density_g_per_cm3": 2.203, "youngs_modulus_gpa": 116.913, "mean_coordination": 3.66, "mean_bond_length_angstrom": 2.137, "formation_energy_ev_per_atom": -0.038, "pressure_gpa": -4.439, "bulk_modulus_gpa": 64.876, "shear_modulus_gpa": 48.728, "hse06_gap_between_levels_at_gamma_ev": 0.346, "failures": ["It gave no response to a field. Its gap in r²SCAN is under 0.25 eV, which is too narrow for a finite field."], "structure_from_the_learned_potential": {"cubic_cell_side_angstrom": 12.236, "positions_angstrom": {"C": [[9.472, 4.532, 6.412], [8.336, 0.285, 5.437], [10.725, 5.74, 9.99], [10.117, 5.78, 7.095], [9.828, 0.01, 4.717], [7.408, 2.023, 11.406]], "N": [[7.52, 3.186, 5.218], [8.681, 2.307, 7.623], [10.042, 3.029, 3.761], [11.34, 2.055, 6.1], [8.328, 1.688, 10.744], [9.243, 11.725, 8.145], [11.826, 11.806, 7.072], [11.074, 0.952, 9.533], [6.824, 7.628, 3.07], [0.266, 10.881, 4.463], [0.117, 1.389, 3.607], [9.478, 7.56, 4.385], [1.124, 1.64, 8.159], [8.321, 5.288, 3.568], [11.288, 3.474, 8.39], [3.852, 1.013, 7.941], [1.791, 0.739, 5.73], [6.784, 0.021, 8.05], [3.969, 7.654, 4.141], [2.448, 12.207, 3.077]], "Si": [[7.78, 10.788, 8.509], [1.599, 5.012, 11.121], [0.958, 4.915, 2.564], [12.185, 2.288, 9.267], [11.017, 2.76, 0.121], [1.589, 8.275, 9.035], [8.889, 5.401, 1.881], [1.343, 11.49, 0.121], [9.682, 11.296, 11.922], [7.508, 10.808, 5.025], [2.47, 10.762, 2.101], [0.412, 1.048, 6.758], [2.841, 8.297, 6.906], [2.71, 11.495, 10.397], [4.72, 10.048, 2.206], [11.134, 11.047, 5.641], [5.249, 10.713, 4.427], [7.954, 7.903, 1.721], [5.49, 7.337, 11.149], [10.861, 1.656, 4.46], [0.639, 6.069, 4.695], [3.414, 0.9, 6.28], [10.075, 1.142, 10.937], [10.259, 9.094, 6.734], [2.975, 4.691, 0.827], [4.723, 0.251, 11.176], [1.675, 2.728, 10.784], [8.128, 11.764, 1.424], [0.955, 9.529, 3.455], [9.604, 3.085, 2.014], [11.704, 10.064, 12.188], [6.668, 7.277, 6.303], [6.943, 8.937, 12.013], [9.348, 6.391, 9.019], [5.058, 7.724, 2.718], [0.861, 1.634, 0.455], [2.511, 1.233, 9.127], [11.918, 9.667, 9.831], [11.733, 8.439, 1.814], [2.218, 7.813, 4.622], [7.811, 3.691, 6.876], [10.267, 2.97, 7.127], [8.927, 4.074, 4.632], [9.127, 10.94, 3.405], [3.745, 6.312, 7.996], [10.937, 11.707, 8.577], [10.005, 8.635, 9.075], [7.084, 5.913, 10.039], [9.761, 8.688, 3.038], [10.662, 7.054, 5.69], [8.267, 0.669, 7.307], [7.907, 9.238, 6.73], [6.35, 2.748, 0.516], [4.013, 2.238, 0.536], [1.162, 0.123, 4.181], [3.906, 10.234, 8.727], [4.908, 6.127, 0.876], [7.855, 6.837, 4.267], [4.929, 0.875, 4.529], [1.135, 2.52, 2.656], [3.941, 8.087, 9.586], [5.194, 0.021, 8.715], [11.345, 6.046, 1.441], [11.514, 5.196, 8.418], [6.993, 5.015, 0.199], [7.711, 1.721, 2.157], [7.219, 1.612, 4.546], [4.737, 8.545, 5.497], [6.135, 5.433, 7.86], [1.538, 5.913, 8.918], [6.039, 10.993, 0.5], [11.476, 5.114, 11.508], [8.483, 9.827, 10.5], [3.332, 1.498, 2.786]]}}, "structure_relaxed_by_dft": {"cubic_cell_side_angstrom": 12.236, "positions_angstrom": {"C": [[9.464, 4.549, 6.417], [8.33, 0.289, 5.411], [10.76, 5.752, 9.992], [10.137, 5.798, 7.088], [9.823, 0.002, 4.702], [7.388, 1.994, 11.429]], "N": [[7.532, 3.19, 5.222], [8.669, 2.313, 7.597], [10.045, 3.033, 3.762], [11.323, 2.044, 6.099], [8.345, 1.672, 10.813], [9.246, 11.726, 8.12], [11.82, 11.801, 7.076], [11.056, 0.95, 9.553], [6.822, 7.632, 3.053], [0.254, 10.866, 4.444], [0.112, 1.389, 3.614], [9.48, 7.545, 4.355], [1.105, 1.631, 8.167], [8.31, 5.289, 3.56], [11.281, 3.469, 8.397], [3.845, 1.024, 7.919], [1.778, 0.719, 5.728], [6.788, 0.006, 8.018], [3.965, 7.648, 4.139], [2.447, 12.204, 3.072]], "Si": [[7.788, 10.792, 8.496], [1.606, 4.99, 11.12], [0.962, 4.914, 2.598], [12.171, 2.288, 9.282], [11.058, 2.776, 0.133], [1.586, 8.217, 9.069], [8.9, 5.367, 1.868], [1.357, 11.495, 0.113], [9.672, 11.283, 11.942], [7.479, 10.808, 5.004], [2.476, 10.756, 2.091], [0.397, 1.047, 6.761], [2.832, 8.398, 6.938], [2.723, 11.471, 10.384], [4.722, 10.024, 2.202], [11.124, 11.035, 5.641], [5.229, 10.723, 4.422], [7.957, 7.933, 1.695], [5.468, 7.363, 11.165], [10.85, 1.65, 4.453], [0.695, 6.019, 4.794], [3.407, 0.884, 6.258], [10.091, 1.127, 10.979], [10.229, 9.105, 6.72], [2.958, 4.693, 0.84], [4.739, 0.221, 11.176], [1.705, 2.714, 10.782], [8.132, 11.763, 1.445], [0.963, 9.509, 3.446], [9.621, 3.068, 2.014], [11.709, 10.073, 12.211], [6.666, 7.295, 6.298], [6.953, 8.931, 11.999], [9.386, 6.434, 9.034], [5.054, 7.712, 2.713], [0.899, 1.636, 0.454], [2.5, 1.215, 9.111], [11.92, 9.663, 9.852], [11.736, 8.446, 1.817], [2.204, 7.804, 4.621], [7.794, 3.707, 6.884], [10.26, 2.98, 7.122], [8.935, 4.09, 4.635], [9.117, 10.915, 3.404], [3.715, 6.334, 7.936], [10.932, 11.699, 8.584], [10.021, 8.679, 9.056], [7.089, 5.957, 10.064], [9.761, 8.695, 3.025], [10.669, 7.075, 5.686], [8.272, 0.675, 7.283], [7.894, 9.251, 6.71], [6.323, 2.753, 0.551], [3.995, 2.272, 0.549], [1.158, 0.11, 4.173], [3.914, 10.222, 8.692], [4.902, 6.118, 0.878], [7.849, 6.834, 4.259], [4.924, 0.887, 4.513], [1.131, 2.525, 2.678], [3.941, 8.079, 9.57], [5.199, 0.025, 8.702], [11.337, 6.052, 1.465], [11.527, 5.184, 8.425], [6.998, 5.008, 0.216], [7.726, 1.721, 2.147], [7.222, 1.626, 4.538], [4.71, 8.546, 5.501], [6.136, 5.454, 7.878], [1.558, 5.871, 8.911], [6.058, 10.973, 0.524], [11.507, 5.142, 11.52], [8.478, 9.849, 10.49], [3.318, 1.504, 2.78]]}}, "run_times": ["melt and quenches on learned NEPs in LAMMPS, and an anneal on PET-MAD-S 1.6, 6 runs (100 atoms): 2,458 to 5,082 s each on 4 vCPUs (AMD EPYC, Intel Xeon).", "r²SCAN+rVV10 relaxation in VASP, 6 runs (100 atoms): 558 to 1,725 s each on 16 vCPUs (AMD EPYC).", "r²SCAN response to a field in VASP, 3 runs (100 atoms): 2,078 to 3,161 s each on 16 vCPUs (AMD EPYC, Intel Xeon).", "r²SCAN+rVV10 force constants in VASP, 3 runs (100 atoms): 512 to 1,082 s each on 16 vCPUs (AMD EPYC, Intel Xeon).", "r²SCAN+rVV10 elastic constants in VASP, 6 runs (100 atoms): 999 to 1,986 s each on 16 vCPUs (AMD EPYC, Intel Xeon).", "HSE06 levels in VASP, 4 runs (100 atoms): 121 to 186 s each on 16 vCPUs (AMD EPYC, Intel Xeon).", "r²SCAN optical spectrum in VASP, 4 runs (100 atoms): 441 to 800 s each on 16 vCPUs (AMD EPYC, Intel Xeon).", "r²SCAN response to a field in VASP, with no result: 96 s on 16 vCPUs (Intel Xeon).", "r²SCAN response to a field in VASP (again, by damped steps, as the Born charges had missed their sum rule) (100 atoms): 6,663 s on 16 vCPUs (AMD EPYC)."]}